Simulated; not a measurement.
{"material": "amorphous SiO₂/largely crystalline HfO₂ with an oxide layer of 50% Ca and 50% La", "family": "dipole layers between amorphous silica and largely crystalline hafnia", "design": {"dopant": "Ca", "codopant": "La", "share": 50}, "added_cations_1e14_per_cm2": {"Ca": 3.63, "La": 3.63}, "method": "Learned potentials made this structure. NEP89 quenched the two films, and PET-MAD relaxed them, and then, with every mass set to 25 u, melted the middle of the stack at 5000 K, held it at 3200 K for 4.5 ps, cooled it to 1400 K in 9 ps and then to 100 K, and relaxed it. r²SCAN at 500 eV (PAW, Γ point, dipole correction) then relaxed it for up to 12 steps, towards 0.12 eV/Å. Atoms tagged 0 stayed where the potentials put them, and those tagged 2 moved as one body. The undoped stacks' and crystalline oxides' values were calculated beforehand in the DFT code, with the same PAW files. A threshold shift is the vacuum step of a blank, which is the same stack with a layer of HfO₂, less this stack's.", "check_against_measurements": "This method missed its check: for six elements, differences between mean shifts were 0.32 V off, where 0.25 was allowed and predicting no change gives 0.44. That supports a large change's direction, and not its size. The other quantities are unchecked. No measured shift was compared for Ca.", "limits": "There is no silicon channel, gate metal or fixed charge, and the layer was put at the interface by hand. The potentials have no explicit long-range electrostatics. PET-MAD's energies favour large dipoles more than r²SCAN's do, so it probably exaggerates differences between layers. The slab's free faces can set its gap. The melt's height is fixed by an assumed volume for each oxide, which the added thickness mostly repeats.", "note": "This is one small glass. Its step scatters from glass to glass by 0.6 to 1.2 V, depending on the layer, so only the mean of many is a prediction. A state's shares are as the DFT code divides it among the atoms, and another division would give other shares.", "zero_of_the_shifts": "The blank only adds HfO₂ to HfO₂, which should shift nothing, yet its vacuum step lies 0.26 ± 0.05 V from that of the stack with no layer, for an unknown cause. So the zero of these shifts is unsure by about that much, and those from the blank were mostly more negative than the measured ones.", "threshold_shift_of_all_cells_V": {"mean": -0.722, "standard_error": 0.076, "cells": 127, "mean_from_the_stack_with_no_layer": -0.454}, "r2SCAN": {"vacuum_step_hafnia_less_silica_eV": -0.563, "slab_gap_eV": 4.031, "highest_filled_state_shares": {"O": 0.94, "Si": 0.0, "Hf": 0.05, "Ca": 0.0, "La": 0.0}, "lowest_empty_state_shares": {"O": 0.4, "Si": 0.0, "Hf": 0.59, "Ca": 0.0, "La": 0.0}, "threshold_shift_V": -1.045, "largest_force_left_eV_per_angstrom": 0.069, "dopants": {"Ca": {"effective_coordination_number": 5.32, "oxygen_bond_angstrom": 2.366, "share_of_its_oxygens_on_Si": 0.54, "share_of_its_oxygens_on_Hf": 0.54}, "La": {"effective_coordination_number": 5.36, "oxygen_bond_angstrom": 2.418, "share_of_its_oxygens_on_Si": 0.43, "share_of_its_oxygens_on_Hf": 0.7}}, "Si_O_Si_bridges": 41, "oxygens_on_one_Si": 14, "O_O_bonds": 0}, "structure_from_the_learned_potentials": {"cell_angstrom": [10.5, 10.5, 29.0], "elements": "O O O Si O Si O Si O O O Si Si O Si O Si O O Si O O O Si Si O O O Si Si O Si O Si O Si O Si O Si O O Si O Si O O O O Si O O O O O O O O O O Si O Si O Si O O O O O Si O Hf Hf O Hf O O O O O O Hf O Hf Hf O Hf O Hf O O O O O Hf Hf Hf O O Hf O Hf O O O O Hf Hf O O O Hf O O O Hf O O Hf O O O Hf O O O O O O Hf O Hf O O O Hf O O Hf O O Hf O O O O O O O Ca O O Ca O La La O La La Ca Ca", "tags": "111010011010001111101001000000111001010101100100101101010011110010001110222112122122121111221112111212121121212122121122212221212111212212121221111111111111111111", "positions_angstrom": [[2.611, 5.682, 9.978], [9.357, 8.034, 11.606], [5.018, 0.123, 9.926], [3.048, 6.274, 8.523], [5.543, 9.723, 12.294], [3.704, 4.766, 6.058], [3.866, 1.414, 7.569], [2.393, 1.363, 11.025], [9.486, 5.486, 14.164], [5.513, 8.206, 5.444], [3.811, 4.604, 12.112], [8.765, 9.824, 6.376], [5.03, 0.634, 8.385], [2.208, 0.648, 5.62], [8.142, 4.7, 13.593], [6.24, 8.325, 10.013], [5.648, 7.18, 9.085], [7.492, 0.435, 14.262], [8.879, 1.903, 9.83], [8.962, 6.721, 6.567], [7.677, 10.217, 10.808], [8.94, 5.704, 7.847], [10.147, 10.12, 5.532], [2.506, 5.508, 11.613], [7.987, 1.631, 8.363], [7.657, 6.452, 5.597], [0.04, 3.918, 9.004], [5.44, 9.821, 7.494], [5.764, 9.775, 5.887], [8.961, 4.293, 8.644], [9.952, 0.184, 15.369], [8.905, 10.107, 14.283], [0.935, 2.164, 10.969], [3.611, 1.467, 5.968], [2.461, 5.691, 5.455], [6.091, 9.713, 10.808], [8.666, 0.412, 7.566], [1.833, 0.618, 13.853], [1.766, 6.825, 7.702], [0.895, 10.498, 9.052], [6.324, 6.992, 7.641], [8.127, 4.546, 10.002], [4.583, 3.194, 11.868], [6.371, 1.542, 8.436], [6.106, 6.777, 6.035], [1.56, 9.504, 13.875], [8.414, 3.063, 7.714], [5.112, 5.533, 5.632], [2.264, 0.147, 9.942], [1.471, 6.856, 6.093], [10.243, 9.955, 10.051], [0.584, 1.498, 8.52], [4.819, 0.511, 5.292], [2.719, 0.648, 12.451], [8.879, 8.308, 6.972], [6.027, 3.474, 11.086], [3.632, 4.993, 7.679], [3.628, 3.132, 5.646], [8.907, 8.521, 14.611], [9.418, 10.431, 12.66], [9.184, 9.556, 11.255], [5.846, 5.864, 10.033], [1.202, 9.896, 6.038], [1.726, 8.403, 5.558], [6.821, 4.89, 10.874], [1.096, 9.805, 7.642], [4.09, 7.516, 8.722], [7.354, 10.024, 5.559], [7.279, 5.378, 12.371], [3.605, 2.398, 10.803], [10.488, 2.435, 9.667], [10.402, 6.494, 5.826], [4.037, 9.479, 23.274], [9.294, 9.474, 23.286], [5.184, 0.726, 23.708], [2.67, 9.476, 19.341], [3.957, 3.779, 19.552], [0.258, 2.474, 21.89], [10.32, 3.51, 15.91], [5.509, 5.978, 21.889], [5.18, 4.229, 23.704], [6.765, 7.761, 20.13], [4.033, 5.976, 23.274], [8.04, 2.474, 21.704], [3.556, 5.811, 19.633], [1.375, 0.726, 22.172], [9.23, 4.783, 19.744], [8.677, 4.603, 16.529], [2.738, 0.691, 15.213], [7.484, 6.007, 19.496], [0.26, 9.476, 21.891], [8.035, 5.978, 21.703], [1.524, 0.629, 20.079], [7.681, 6.094, 17.445], [7.348, 4.453, 14.988], [1.37, 7.725, 22.168], [0.419, 3.799, 13.782], [2.388, 2.495, 19.545], [1.893, 4.685, 14.809], [2.744, 0.731, 23.647], [2.44, 9.152, 15.88], [10.437, 7.721, 23.702], [1.563, 4.61, 16.708], [5.179, 7.727, 23.705], [2.493, 6.975, 12.273], [6.706, 9.263, 17.966], [7.998, 0.727, 23.665], [0.228, 6.1, 19.42], [4.034, 2.476, 23.276], [3.95, 7.85, 19.398], [2.783, 5.973, 21.685], [6.984, 0.708, 19.866], [1.371, 4.224, 22.169], [2.788, 9.487, 21.687], [3.86, 0.863, 19.415], [5.515, 9.479, 21.895], [5.468, 0.35, 18.377], [1.52, 4.505, 20.023], [2.74, 4.228, 23.643], [9.292, 2.472, 23.286], [0.255, 5.973, 21.886], [9.182, 7.453, 19.296], [7.994, 7.727, 23.66], [6.625, 4.227, 22.186], [10.437, 4.223, 23.704], [5.579, 1.614, 16.938], [2.787, 2.474, 21.686], [1.206, 7.643, 15.651], [2.741, 7.728, 23.637], [1.485, 9.574, 17.662], [8.074, 9.335, 19.523], [10.438, 5.675, 17.43], [9.289, 5.972, 23.285], [2.73, 5.835, 17.818], [7.994, 4.226, 23.66], [8.044, 9.484, 21.704], [8.599, 2.88, 19.668], [10.441, 0.723, 23.707], [9.33, 10.098, 18.287], [6.629, 0.728, 22.189], [0.906, 1.899, 13.743], [5.514, 2.476, 21.896], [6.624, 7.727, 22.186], [7.999, 3.185, 17.735], [1.126, 4.802, 12.152], [10.388, 2.405, 19.175], [5.095, 2.32, 13.122], [4.022, 9.588, 17.524], [1.427, 7.635, 20.024], [4.208, 8.681, 15.045], [9.835, 8.306, 16.825], [6.849, 4.106, 20.085], [8.887, 3.354, 13.041], [3.643, 8.706, 12.805], [5.436, 5.805, 18.734], [5.263, 0.659, 14.761], [5.282, 7.598, 17.292], [2.108, 2.866, 17.56], [0.248, 7.4, 13.408], [0.182, 1.216, 17.231], [5.634, 3.63, 18.139], [7.632, 1.676, 12.253]]}, "structure_after_r2SCAN": {"cell_angstrom": [10.5, 10.5, 29.0], "elements": "O O O Si O Si O Si O O O Si Si O Si O Si O O Si O O O Si Si O O O Si Si O Si O Si O Si O Si O Si O O Si O Si O O O O Si O O O O O O O O O O Si O Si O Si O O O O O Si O Hf Hf O Hf O O O O O O Hf O Hf Hf O Hf O Hf O O O O O Hf Hf Hf O O Hf O Hf O O O O Hf Hf O O O Hf O O O Hf O O Hf O O O Hf O O O O O O Hf O Hf O O O Hf O O Hf O O Hf O O O O O O O Ca O O Ca O La La O La La Ca Ca", "tags": "111010011010001111101001000000111001010101100100101101010011110010001110222112122122121111221112111212121121212122121122212221212111212212121221111111111111111111", "positions_angstrom": [[2.567, 5.687, 9.944], [9.219, 8.075, 11.473], [4.951, 0.089, 9.9], [3.048, 6.274, 8.523], [5.447, 9.712, 12.262], [3.704, 4.766, 6.058], [3.866, 1.414, 7.569], [2.371, 1.402, 10.952], [9.234, 5.624, 13.978], [5.513, 8.206, 5.444], [3.674, 4.568, 12.052], [8.765, 9.824, 6.376], [5.03, 0.634, 8.385], [2.208, 0.648, 5.62], [7.905, 4.834, 13.423], [6.21, 8.276, 10.05], [5.631, 7.181, 9.064], [7.348, 0.555, 14.131], [8.872, 1.909, 9.817], [8.962, 6.721, 6.567], [7.569, 10.258, 10.69], [8.94, 5.704, 7.847], [10.147, 10.12, 5.532], [2.386, 5.506, 11.563], [7.987, 1.631, 8.363], [7.657, 6.452, 5.597], [0.04, 3.918, 9.004], [5.44, 9.821, 7.494], [5.764, 9.775, 5.887], [8.961, 4.293, 8.644], [9.807, 0.213, 15.198], [8.73, 10.182, 14.118], [0.921, 2.182, 10.921], [3.611, 1.467, 5.968], [2.461, 5.691, 5.455], [6.019, 9.69, 10.789], [8.666, 0.412, 7.566], [1.622, 0.75, 13.712], [1.766, 6.825, 7.702], [0.858, 10.502, 9.037], [6.324, 6.992, 7.641], [8.099, 4.554, 9.976], [4.508, 3.216, 11.728], [6.371, 1.542, 8.436], [6.106, 6.777, 6.035], [1.378, 9.632, 13.643], [8.414, 3.063, 7.714], [5.112, 5.533, 5.632], [2.208, 0.114, 9.961], [1.471, 6.856, 6.093], [10.161, 9.982, 9.975], [0.585, 1.504, 8.49], [4.819, 0.511, 5.292], [2.682, 0.831, 12.434], [8.879, 8.308, 6.972], [5.951, 3.482, 10.95], [3.632, 4.993, 7.679], [3.628, 3.132, 5.646], [8.674, 8.601, 14.413], [9.271, 10.506, 12.524], [9.067, 9.599, 11.148], [5.742, 5.797, 9.881], [1.202, 9.896, 6.038], [1.726, 8.403, 5.558], [6.735, 4.894, 10.749], [1.096, 9.805, 7.642], [4.09, 7.516, 8.722], [7.354, 10.024, 5.559], [7.061, 5.515, 12.209], [3.586, 2.401, 10.629], [10.473, 2.434, 9.635], [10.402, 6.494, 5.826], [3.581, 9.83, 22.966], [8.838, 9.825, 22.978], [4.728, 1.077, 23.4], [2.272, 9.778, 19.113], [3.576, 4.115, 19.296], [-0.198, 2.825, 21.582], [10.0, 3.722, 15.716], [5.054, 6.329, 21.581], [4.724, 4.58, 23.395], [6.335, 8.106, 19.801], [3.577, 6.326, 22.966], [7.584, 2.825, 21.395], [3.152, 6.146, 19.371], [0.919, 1.077, 21.864], [8.802, 5.107, 19.455], [8.335, 4.864, 16.322], [2.464, 0.837, 15.097], [7.066, 6.331, 19.209], [-0.195, 9.827, 21.583], [7.579, 6.329, 21.395], [1.088, 0.977, 19.745], [7.253, 6.353, 17.154], [7.058, 4.608, 14.774], [0.914, 8.076, 21.86], [0.153, 3.904, 13.622], [2.021, 2.836, 19.267], [1.57, 4.936, 14.592], [2.288, 1.082, 23.339], [2.159, 9.335, 15.723], [9.981, 8.071, 23.393], [1.194, 4.912, 16.481], [4.724, 8.077, 23.397], [2.386, 6.972, 12.226], [6.353, 9.641, 17.636], [7.542, 1.077, 23.357], [-0.2, 6.418, 19.152], [3.579, 2.826, 22.968], [3.546, 8.169, 19.203], [2.327, 6.324, 21.377], [6.575, 1.05, 19.58], [0.915, 4.575, 21.861], [2.333, 9.838, 21.378], [3.455, 1.182, 19.173], [5.059, 9.83, 21.587], [5.06, 0.667, 18.144], [1.106, 4.84, 19.722], [2.284, 4.578, 23.334], [8.836, 2.823, 22.978], [-0.201, 6.324, 21.578], [8.755, 7.772, 18.984], [7.539, 8.078, 23.352], [6.169, 4.578, 21.877], [9.981, 4.574, 23.396], [5.173, 1.893, 16.688], [2.332, 2.825, 21.377], [0.953, 7.802, 15.473], [2.285, 8.079, 23.329], [1.115, 9.786, 17.43], [7.676, 9.664, 19.227], [10.04, 5.971, 17.166], [8.833, 6.323, 22.977], [2.342, 6.162, 17.563], [7.538, 4.576, 23.351], [7.588, 9.835, 21.396], [8.168, 3.191, 19.376], [9.985, 1.074, 23.398], [8.972, 10.406, 18.043], [6.174, 1.078, 21.881], [0.662, 2.009, 13.591], [5.058, 2.827, 21.588], [6.169, 8.078, 21.878], [7.556, 3.461, 17.464], [0.963, 4.821, 11.986], [9.962, 2.786, 18.846], [5.05, 2.343, 12.961], [3.651, 9.868, 17.306], [0.981, 7.982, 19.734], [3.965, 8.839, 14.908], [9.565, 8.585, 16.621], [6.424, 4.435, 19.779], [8.65, 3.484, 12.871], [3.474, 8.77, 12.678], [5.021, 6.122, 18.465], [5.077, 0.737, 14.625], [4.976, 7.895, 17.058], [1.801, 3.181, 17.282], [0.105, 7.453, 13.285], [-0.114, 1.462, 17.031], [5.208, 3.961, 17.813], [7.474, 1.736, 12.138]]}, "run_times": ["melt and quench of 2 cells with the learned potential PET-MAD, 64 runs (162 atoms): 2,109 to 5,651 s each on 4 vCPUs (AMD EPYC, Intel Xeon).", "r²SCAN relaxation, 128 runs (162 atoms): 99 to 1,797 s each on 16 vCPUs (AMD EPYC, Intel Xeon).", "HSE06 single point, 4 runs (162 atoms): 420 to 709 s each on 16 vCPUs (AMD EPYC)."]}